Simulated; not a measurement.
{"subject": "Segregation of Ag in place of Cu to the (101)[010] symmetric tilt boundary of CuAl2 (θ phase)", "series": ["Guests in place of Cu at the (101)[010] symmetric tilt boundary of CuAl2 (θ phase), in which the guest changes", "Ag in place of Cu at the grain boundaries of CuAl2 (θ phase), in which the boundary changes"], "method": "Plane-wave PAW r²SCAN, at a cutoff of 450 eV, with no spin–orbit coupling, zero-point energy or entropy. The periodic cell has 168 sites and one guest for every 0.92 nm² of the boundary, 9.8 Å from its images. Its size is fixed, and its second boundary, whose atoms are held, is 13.3 Å away. The learned potential PET-MAD proposed forms at the boundary from 24 starts. r²SCAN relaxed 2 of those forms, mostly the likeliest to be lowest. The perfect crystal, in a cell of 96 sites, was searched likewise. Throughout, the perfect crystal included, the guest replaces one Cu atom. It may prefer another sort of site, which isn't compared here. A guest beside a vacancy wasn't tried, and a large one may lie lower there. Relaxations ran to 0.015 eV/Å, looser than the program's default, on 4 k-points with a Gaussian smearing of 0.25 eV. Each energy is a single point on 23 k-points, at a smearing of 0.15 eV, with a search for lower electronic states, extrapolated to no smearing. In those the program solves a few k-points and interpolates to the rest, which isn't its default, and the search's trials take a coarser mesh. The other cells' meshes are about as dense. The other methods are such single points on r²SCAN's lowest structures, scaled to their own volume of CuAl2: PBEsol (360 eV, lengths × 1.0011) and RPBE (360 eV, lengths × 1.0199). Neighbours are an element's atoms up to 1.25 times as far as its nearest. A Bader charge is left out where the program warned that the basins are ill-defined. A segregation energy is a form's energy less that of the guest's lowest form in the perfect crystal, so a negative one means that the boundary binds it. Whether the guest would dissolve or precipitate isn't tested.", "known_errors": "In our tests on 6 cases in conducting compounds, twice the area moved the lowest segregation energy by 0.03 eV on average (3% of the mean size, and at most 0.05 eV), and the change in the work of separation by 0.02 eV on average (2% of the mean size, and at most 0.03 eV). Harder searches on other potentials found a form over 0.05 eV lower, in the bulk or at the boundary, in 1 of 20 random cases, and on the faces in 1 of 20. The wider cells were of NiAl, RuAl and TiN, the searches were in those, ZrN and TaN, and neither had a silicide or an antisite.", "lab_check": "Too few measurements could be compared to pass or fail our segregation energies in conducting compounds. Against the only one, a loosely measured free energy in NiAl, r²SCAN bound the guest too strongly, by 438% of the measured size.", "clean_boundary": {"method": "r²SCAN", "crystal": "θ phase", "disorientation_deg": 77.37, "energy_J_m2": 0.232, "excess_volume_A": 0.16, "work_of_separation_J_m2": 2.21, "roomiest_hole_radius_A": 1.97, "roomiest_hole_radius_in_the_bulk_A": 1.85, "repeat_in_coincidence_cells": 1, "found_by": "A search of 2,770 trials on interatomic potentials, ranked by the learned PET-MAD, varied the grains' slide, the boundary's number of atoms and its repeat, at the crystal's composition. r²SCAN relaxed the lowest candidates, and this is the lowest of those that ended soundly, or the simplest that ties with it. Another form lies within 3% of its energy."}, "in_the_perfect_crystal": [{"form": "in place of Cu", "r²SCAN": {"site_without_the_guest": {"neighbours": "2 Cu at a mean 2.40 Å and 8 Al at a mean 2.56 Å", "Voronoi_volume_A3": 12.1}, "guest_to_neighbours_A": {"Cu": [2.46, 2.46], "Al": [2.65, 2.65, 2.65, 2.65, 2.65, 2.65, 2.65, 2.65]}, "guest_Voronoi_volume_A3": 13.4, "largest_move_of_the_host_A": 0.1, "guest_Bader_charge_e": -2.2}}], "at_the_boundary": [{"form": "in place of Cu, on the plane", "such_places_per_nm2": 4.34, "r²SCAN": {"site_without_the_guest": {"neighbours": "8 Al at a mean 2.57 Å and 2 Cu at a mean 2.49 Å", "Voronoi_volume_A3": 12.6}, "guest_to_neighbours_A": {"Al": [2.55, 2.56, 2.67, 2.68, 2.68, 2.73, 2.73, 2.76], "Cu": [2.58, 2.58]}, "guest_Voronoi_volume_A3": 14.2, "largest_move_of_the_host_A": 0.18, "segregation_energy_eV": -0.23}}, {"form": "in place of Cu, 2.0 Å from the plane", "such_places_per_nm2": 8.67, "r²SCAN": {"site_without_the_guest": {"neighbours": "8 Al at a mean 2.57 Å and 2 Cu at a mean 2.45 Å", "Voronoi_volume_A3": 12.4}, "guest_to_neighbours_A": {"Cu": [2.51, 2.56], "Al": [2.51, 2.58, 2.61, 2.68, 2.7, 2.75, 2.8, 2.84]}, "guest_Voronoi_volume_A3": 14.3, "largest_move_of_the_host_A": 0.29, "segregation_energy_eV": -0.15}}], "lowest_form": {"segregation_energy_eV": {"r²SCAN": -0.23, "PBEsol": -0.18, "RPBE": -0.19}, "agreement": "The methods agree on the sign. In r²SCAN, PBEsol and RPBE the boundary binds the guest. They span 0.05 eV, or 22% of the largest."}, "cohesion": {"method": "The cell is parted at the weakest cut that was found for the clean boundary (others may be as weak) by 13 Å of vacuum, with a dipole correction, and relaxed. The change in the work of separation is the guest's energy on the faces less that in its lowest form at the boundary (Rice and Wang's measure), so a positive one strengthens it and a negative one embrittles it. This is ideal brittle parting, with no plasticity, and it matters only as far as the guest gathers there. r²SCAN relaxed 2 of the potential's forms on the faces.", "lab_check": "Too few measurements could be compared to pass or fail our changes to cohesion in conducting compounds. r²SCAN had the right sign for 0 of 2 guests that mechanical tests find to strengthen NiAl's boundaries, or for 2 of 2 with the guest left where the cut finds it. No other compound was checked.", "with_the_guest_in_its_lowest_form_on_or_just_under_either_face": {"form": "in place of Cu, in the outermost plane of a face that ends in Al and Cu", "r²SCAN": {"site_without_the_guest": {"neighbours": "6 Al at a mean 2.52 Å and 1 Cu at a mean 2.48 Å"}, "guest_off_that_site_A": 0.31, "guest_to_neighbours_A": {"Al": [2.54, 2.56, 2.69, 2.71, 2.75, 2.78], "Cu": [2.69]}, "largest_move_of_the_host_A": 0.27, "guest_Bader_charge_e": -1.47, "change_in_work_function_eV": 0.01, "segregation_energy_eV": -0.81}, "change_in_work_of_separation_eV_per_guest": {"r²SCAN": -0.59, "PBEsol": -0.52, "RPBE": -0.54}, "at_this_coverage": {"r²SCAN": {"J_m2": -0.1, "percent_of_the_clean_work": -4.6}}, "agreement": "The methods agree on the sign. In r²SCAN, PBEsol and RPBE it lowers the work of separation of the boundary. They span 0.07 eV, or 12% of the largest."}, "with_the_guest_left_where_that_cut_finds_it": "the same form"}, "structure": {"about": "The lowest form at the boundary, relaxed in r²SCAN, in Å, from the guest outwards. The boundary is normal to z.", "cell": [[9.002, -3.842, 0.0], [6.001, 7.685, 0.0], [0.0, 0.0, 26.559]], "atoms": "Ag 0.00 0.00 0.00; Al -1.04 2.33 0.02; Al 2.19 1.32 0.00; Cu 0.11 -1.63 -2.00; Cu 0.11 -1.63 2.00; Al 2.07 -1.68 0.03; Al -2.10 -0.25 -1.64; Al -2.10 -0.24 1.65; Al 1.03 0.72 -2.43; Al 1.03 0.72 2.43; Al -0.84 -2.63 0.00; Al -3.90 1.30 0.00; Al 1.02 3.68 -1.57; Al 1.01 3.68 1.58; Cu -2.88 2.24 -1.96; Cu -2.89 2.24 1.97; Al -0.87 2.22 3.52; Al -0.87 2.22 -3.52; Al 4.02 -0.16 -1.60; Al 4.02 -0.16 1.61; Al -4.00 -1.67 0.01; Cu 3.14 2.25 -1.98; Cu 3.13 2.26 1.98; Al -0.86 -0.78 -4.20; Al -0.86 -0.78 4.21; Al -2.01 -3.13 2.38; Al -2.01 -3.13 -2.38; Al 2.13 -1.63 3.52; Al 2.13 -1.63 -3.52; Al 1.04 -4.00 -1.60; Al 1.04 -4.01 1.61; Cu -3.00 3.80 0.00; Cu 3.05 3.78 0.00; Cu -2.91 0.72 -3.84; Cu -2.91 0.72 3.84; Cu 0.10 -3.14 -3.84; Cu 0.10 -3.14 3.85; Cu 3.11 0.72 -3.84; Cu 3.11 0.72 3.84; Al -0.93 5.19 0.00; Al 5.02 2.20 0.02; Al -3.88 -1.62 3.53; Al -3.88 -1.62 -3.53; Al -2.00 4.54 -2.37; Al -2.00 4.55 2.37; Al 1.06 0.71 -5.39; Al 1.06 0.72 5.39; Al -5.01 0.71 -2.37; Al -5.01 0.71 2.37; Al 2.14 3.06 -4.19; Al 2.14 3.06 4.19; Cu 0.10 4.55 -3.82; Cu 0.10 4.55 3.83; Cu -5.95 -0.08 0.00; Cu -5.88 -1.60 -1.96; Cu -5.88 -1.60 1.97; Cu -2.91 -0.78 -5.72; Cu -2.91 -0.78 5.72; Cu 0.09 3.06 5.71; Cu 0.10 3.06 -5.71; Al -1.95 -3.13 -5.39; Al -1.95 -3.13 5.39; Cu 3.09 -0.79 5.72; Cu 3.10 -0.78 -5.72; Al -1.95 1.56 -6.06; Al -1.95 1.56 6.06; Al 1.05 -2.29 -6.06; Al 1.05 -2.28 6.06; Al 2.15 -4.63 -4.20; Al 2.14 -4.63 4.20; Al 5.14 2.22 3.52; Al 5.14 2.22 -3.53; Al 5.14 -0.78 4.20; Al 5.14 -0.78 -4.19; Al -1.95 4.55 -5.38; Al -1.95 4.55 5.38; Al -0.86 -0.79 -7.25; Al -0.87 -0.79 7.25; Al -4.95 0.71 -5.38; Al -4.95 0.71 5.38; Cu 0.09 -4.63 5.72; Cu 0.10 -4.63 -5.72; Al 4.05 1.56 -6.06; Al 4.05 1.56 6.06; Cu 0.09 1.56 -7.59; Cu 0.09 1.56 7.59; Al 2.14 3.06 7.25; Al 2.14 3.06 -7.25; Al -4.96 -2.28 -6.06; Al -4.96 -2.28 6.06; Al 2.13 0.06 7.92; Al 2.14 0.06 -7.93; Cu -2.91 -2.29 -7.59; Cu -2.91 -2.29 7.59; Cu 3.09 -2.29 -7.59; Cu 3.09 -2.29 7.59; Al -3.87 0.06 -7.92; Al -3.87 0.06 7.92; Al -0.87 -3.78 -7.92; Al -0.87 -3.79 7.92; Al 2.13 -4.63 7.25; Al 2.14 -4.63 -7.25; Al -0.87 3.90 7.92; Al -0.87 3.90 -7.92; Al 5.14 -0.79 7.25; Al 5.14 -0.79 -7.25; Al -1.95 1.56 9.11; Al -1.95 1.56 -9.11; Al 1.05 -2.29 9.11; Al 1.05 -2.29 -9.11; Cu 0.09 0.06 9.47; Cu 0.09 0.06 -9.47; Cu 6.09 1.55 -7.59; Cu 6.09 1.55 7.59; Al -1.95 -1.45 -9.78; Al -1.95 -1.45 9.78; Al 4.05 1.55 9.11; Al 4.05 1.56 -9.11; Al 1.05 2.39 -9.78; Al 1.05 2.39 9.78; Cu -2.92 -3.78 9.47; Cu -2.91 -3.78 -9.47; Al -4.96 -2.29 9.11; Al -4.96 -2.29 -9.11; Cu -2.91 3.90 9.47; Cu -2.91 3.90 -9.47; Al 4.06 -1.45 -9.78; Al 4.05 -1.45 9.78; Al 2.19 0.06 10.91; Al 2.19 0.06 -10.92; Cu -5.92 0.06 9.47; Cu -5.91 0.06 -9.48; Al 1.05 -5.29 -9.78; Al 1.05 -5.29 9.78; Cu 0.05 -1.48 11.32; Cu 0.05 -1.48 -11.33; Al -3.81 0.06 10.92; Al -3.81 0.06 -10.92; Al -0.81 -3.79 10.92; Al -0.81 -3.78 -10.92; Al -0.81 3.90 10.92; Al -0.81 3.90 -10.92; Al -0.85 0.92 11.71; Al -0.85 0.92 -11.71; Cu -2.95 2.37 11.32; Cu -2.95 2.37 -11.33; Cu 3.06 2.37 11.32; Cu 3.06 2.37 -11.33; Al 2.15 -2.92 11.71; Al 2.15 -2.92 -11.71; Al -3.85 -2.92 11.71; Al -3.85 -2.92 -11.71; Al 5.15 0.92 11.71; Al 5.15 0.92 -11.71; Cu -5.95 -1.48 11.32; Cu -5.95 -1.48 -11.33; Al 1.09 -0.56 13.28; Al -1.84 -1.43 13.28; Al 1.17 2.41 13.28; Cu -2.87 0.83 13.28; Cu 0.13 -3.02 13.28; Cu 3.13 0.83 13.28; Al -1.91 3.28 13.28; Al 4.17 -1.43 13.28; Cu 0.13 4.67 13.28; Al -4.91 -0.56 13.28; Al 4.09 3.28 13.28; Al 1.17 -5.27 13.28"}, "run_times": ["relaxations with the learned potential PET-MAD, which propose the guest's sites, 3 runs (96 to 168 atoms): 50 to 278 s each on 16 vCPUs (AMD EPYC).", "r²SCAN relaxation, 10 runs (96 to 168 atoms): 70 to 558 s each on 8 vCPUs (AMD EPYC, Intel Xeon).", "r²SCAN single point, with a search for lower electronic states, in the DFT code, 2 runs (96 atoms): 375 to 560 s each on 8 vCPUs (AMD EPYC).", "PBEsol stresses of the perfect crystal, for its lattice, in the DFT code (6 atoms): 51 s on 16 vCPUs (AMD EPYC).", "PBEsol single point, with a search for lower electronic states, in the DFT code, 2 runs (96 atoms): 139 to 158 s each on 8 vCPUs (AMD EPYC).", "RPBE stresses of the perfect crystal, for its lattice, in the DFT code (6 atoms): 49 s on 16 vCPUs (AMD EPYC).", "RPBE single point, with a search for lower electronic states, in the DFT code, 2 runs (96 atoms): 138 to 201 s each on 8 vCPUs (AMD EPYC, Intel Xeon).", "r²SCAN single point, with a search for lower electronic states, in the DFT code, 5 runs (168 atoms): 26 to 47 s each on one H200.", "PBEsol single point, with a search for lower electronic states, in the DFT code, 4 runs (168 atoms): 16 to 26 s each on one H200.", "RPBE single point, with a search for lower electronic states, in the DFT code, 4 runs (168 atoms): 18 to 35 s each on one H200."]}